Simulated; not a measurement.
{"material": "amorphous HfSiO₄", "defect": "Fe in place of Hf", "method": "These results are calculated by density functional theory, in the hybrid HSE06 unless a key names another functional. The film is modelled by 6 periodic cells, with no surface, which were chosen from 8 for a low energy, a wide gap and few dangling bonds. First the learned potential PET-MAD-S 1.6 quenched them from the melt at about 70 K/ps, with springs to keep hot anions from pairing. r²SCAN then aged each by keeping whichever of over 100 local disturbances lowered it, and r²SCAN+rVV10 relaxed it to zero stress. Plain r²SCAN then relaxed its atoms once more. Each site is a random Hf atom of a cell. The film only relaxes about the defect, and isn't melted or annealed with it, so an impurity that was there during growth may be bonded otherwise. Our plane-wave PAW DFT code relaxed each charge at fixed volume and spin, first in r²SCAN (500 eV) from distorted starts and from the neighbouring charges' structures, and then in HSE06 (450 eV) from the best of those, at Γ. Spin–orbit coupling and zero-point motion are left out. Charged cells have Kumagai and Oba's correction, and vertical levels that of Gake et al., both in our own code, with the film's dielectric constants from perturbation theory in r²SCAN, at Γ in one to three of its cells.", "known_error": "In our tests, mostly on vacancies, H and main-group guests in oxides and nitrides, a site's thermodynamic level in HSE06 moved by 0.05 eV in VASP at the same structures (root mean square), by 0.2 in a cell four times as large, and by 0.2 with 60% more starts, which moved a mean of six sites by 0.1. Most hardly moved, and a few by 1 eV or more. Those starts moved HSE06's vertical levels by 0.4 eV, and formation energies in both HSE06 and r²SCAN by 0.2, apart from two sites in Si₃N₄. Where we compared them, HSE06's gaps of such cells lay from about 1.5 eV under measured ones (SiO₂ and AlN) to about 1 over (Nb₂O₅), so whether a level near an edge is in a real film's gap isn't settled.", "check_against_measurements": "In HSE06, eleven vertical levels in amorphous oxides were 0.9 eV from measured absorption, photoemission and detrapping energies (root mean square), which misses our bar of 0.6, though an absorption also has the attraction that these leave out. The error in a change was 1.2 eV, against 2.1 for predicting none. HSE06's thermodynamic levels in two silicate glasses failed against redox potentials in melts: under 80% of pairs were in order, and changes were worse than predicting none. A melt compensates each charge and these cells don't, and the errors follow the defect's charge, by about 1 eV for each unit.", "definitions": "A level is the Fermi level at which two relaxed charges are equal in energy, whatever barrier lies between them. A vertical level keeps the atoms of its first charge, and has no attraction between electron and hole. Each method's edges are its own highest filled and lowest empty levels of the same cell with nothing added. They can be tail states, and they and the film's own traps can lie on the miscoordinated atoms that a fast quench leaves. U is the level at which a charge gains an electron less that at which it loses one. It is given only at sites where every carrier is on or beside the defect, and the spin on the Fe changes in both steps with no bond between anions made or broken, so its mean needn't be the difference of the mean levels. A carrier counts as spread if under about half of it lies in a sphere of 15 atoms' volume. So small a cell can't hold a shallow, hydrogen-like state. A state with no unpaired electron is spin-restricted. Each method has its own state of each charge, which is the lowest that it found, except that one with a spread carrier has to be 0.7 eV lower to count, and one with a carrier trapped elsewhere 0.5 eV. Charges that weren't tried can be lower, as the film itself can trap further carriers. A bond is any contact within 0.45 Å of the covalent radii's sum that no third atom bridges at over 80°. Formation energies have the Fermi level at the method's own valence edge, and exchange atoms with bcc Fe and hcp Hf. They leave out what the glass itself gained, where undoing the defect shows a gain. If the Fe held all the change, its formal valence would be the charge plus 4. An atom's spin or share is that in its Voronoi cell.", "charges_tried": ["+1", "0", "−1", "−2", "−3"], "site": "5 of 6", "place_angstrom": [5.63, 10.28, 0.23], "bonds_of_the_Hf_that_was_there_in_r2scan": "O at 1.97, O at 2.02, O at 2.04, O at 2.04, O at 2.31, O at 2.38 Å", "the_host_cells_atoms_by_number_of_bonds_in_r2scan": {"Hf": {"5": 5, "6": 9, "7": 4}, "O": {"2": 40, "3": 29, "4": 3}, "Si": {"4": 18}}, "structure_before_relaxing_made_from_the_r2scan_host": {"lattice_angstrom": [[11.917, 0.089, -0.048], [0.1, 10.959, -0.023], [-0.044, -0.022, 11.707]], "positions_angstrom": {"Hf1": [8.77, 1.28, 11.3], "Hf2": [3.52, 7.93, 1.06], "Hf3": [7.26, 10.35, 9.0], "Hf4": [11.68, 1.98, 4.82], "Hf5": [3.83, 9.63, 4.35], "Hf6": [6.43, 8.06, 6.2], "Hf7": [4.87, 8.41, 9.19], "Hf8": [7.52, 6.52, 8.94], "Hf9": [10.15, 3.34, 2.2], "Hf10": [7.11, 8.44, 2.9], "Hf11": [7.24, 3.29, 9.19], "Hf12": [11.33, 5.19, 5.19], "Hf13": [0.29, 3.2, 10.49], "Hf14": [1.76, 10.79, 9.39], "Hf15": [8.92, 8.49, 11.28], "Hf16": [0.06, 0.48, 0.44], "Hf17": [10.35, 4.05, 7.98], "O18": [3.36, 3.97, 8.41], "O19": [3.06, 6.53, 9.05], "O20": [10.43, 0.71, 10.25], "O21": [10.52, 1.32, 3.08], "O22": [12.01, 10.23, 8.63], "O23": [5.75, 6.94, 8.07], "O24": [9.33, 9.65, 9.22], "O25": [10.73, 4.71, 10.14], "O26": [1.11, 6.04, 4.98], "O27": [8.04, 8.33, 4.79], "O28": [8.25, 10.84, 2.82], "O29": [1.53, 7.56, 7.08], "O30": [10.36, 8.79, 5.96], "O31": [9.82, 6.41, 4.9], "O32": [5.85, 2.89, 10.71], "O33": [8.52, 4.91, 8.46], "O34": [10.9, 3.3, 6.06], "O35": [6.68, 6.6, 2.67], "O36": [0.69, 7.6, 9.62], "O37": [2.1, 0.93, 7.92], "O38": [6.04, 6.36, 5.38], "O39": [10.88, 8.17, 11.49], "O40": [10.05, 0.55, 7.5], "O41": [5.52, 9.01, 1.8], "O42": [1.62, 1.9, 5.44], "O43": [7.21, 8.32, 9.88], "O44": [6.12, 0.85, 1.35], "O45": [4.07, 4.96, 10.86], "O46": [11.17, 2.48, 0.46], "O47": [8.79, 6.39, 10.75], "O48": [5.72, 9.12, 4.58], "O49": [7.51, 0.25, 7.24], "O50": [1.34, 0.48, 1.91], "O51": [11.59, 3.72, 3.56], "O52": [8.39, 8.41, 1.4], "O53": [8.7, 1.75, 5.4], "O54": [8.72, 2.66, 7.79], "O55": [5.89, 9.38, 7.68], "O56": [8.45, 2.06, 1.49], "O57": [3.17, 10.62, 5.87], "O58": [5.26, 4.59, 3.55], "O59": [1.71, 7.49, 0.34], "O60": [3.64, 10.64, 0.53], "O61": [10.53, 9.63, 3.43], "O62": [11.61, 11.06, 5.31], "O63": [3.98, 2.03, 6.62], "O64": [7.8, 10.4, 11.31], "O65": [11.17, 5.58, 7.12], "O66": [5.84, 3.29, 7.88], "O67": [8.3, 7.44, 7.07], "O68": [1.64, 4.57, 10.28], "O69": [4.63, 8.21, 11.17], "O70": [11.74, 2.81, 8.69], "O71": [3.7, 0.37, 3.22], "O72": [0.91, 9.76, 11.18], "O73": [3.19, 7.84, 5.03], "O74": [5.96, 4.7, 0.99], "O75": [5.39, 10.35, 9.91], "O76": [4.39, 4.5, 6.05], "O77": [10.21, 10.81, 1.0], "O78": [7.63, 1.3, 9.68], "O79": [8.87, 3.71, 3.67], "O80": [2.84, 9.01, 8.9], "O81": [6.82, 2.05, 3.62], "O82": [2.78, 9.19, 2.49], "O83": [6.51, 5.19, 10.09], "O84": [8.66, 3.46, 10.85], "O85": [9.91, 4.9, 1.0], "O86": [6.94, 3.88, 5.46], "O87": [0.75, 8.63, 4.77], "O88": [1.23, 1.33, 10.74], "O89": [4.13, 6.35, 1.94], "Si90": [8.7, 1.27, 6.96], "Si91": [7.29, 1.24, 2.34], "Si92": [7.84, 2.89, 4.58], "Si93": [0.51, 8.15, 11.15], "Si94": [2.66, 1.13, 6.41], "Si95": [5.55, 4.38, 11.16], "Si96": [5.65, 4.84, 5.11], "Si97": [10.5, 10.73, 8.84], "Si98": [9.23, 7.66, 5.71], "Si99": [9.9, 10.86, 2.62], "Si100": [9.46, 4.92, 11.15], "Si101": [11.31, 9.56, 4.89], "Si102": [1.93, 7.63, 8.61], "Si103": [4.38, 3.44, 7.26], "Si104": [5.5, 5.56, 2.29], "Si105": [2.92, 10.8, 1.99], "Si106": [3.04, 4.97, 9.63], "Si107": [1.69, 7.47, 5.45], "Fe108": [5.63, 10.28, 0.23]}}, "gap_in_hse06_ev": 5.92, "gap_in_r2scan_ev": 4.71, "levels": [{"charges": "+1/0", "above_valence_edge_in_hse06_ev": 0.34, "below_conduction_edge_in_hse06_ev": 5.58, "above_valence_edge_in_r2scan_ev": -0.41, "notes_on_hse06": ["Here the spin changes on the atoms beside the Fe, and hardly on the Fe itself."]}, {"charges": "0/−1", "above_valence_edge_in_hse06_ev": 0.99, "below_conduction_edge_in_hse06_ev": 4.93, "above_valence_edge_in_r2scan_ev": 0.82}, {"charges": "−1/−2", "above_valence_edge_in_hse06_ev": 3.67, "below_conduction_edge_in_hse06_ev": 2.25, "above_valence_edge_in_r2scan_ev": 3.15}, {"charges": "−2/−3", "above_valence_edge_in_hse06_ev": 5.38, "below_conduction_edge_in_hse06_ev": 0.54, "above_valence_edge_in_r2scan_ev": 4.33}], "vertical_levels": [{"from_charge": "+1", "to_charge": "0", "above_valence_edge_in_hse06_ev": 2.25, "below_conduction_edge_in_hse06_ev": 3.67}, {"from_charge": "0", "to_charge": "−1", "above_valence_edge_in_hse06_ev": 2.7, "below_conduction_edge_in_hse06_ev": 3.22}, {"from_charge": "−1", "to_charge": "−2", "above_valence_edge_in_hse06_ev": 5.09, "below_conduction_edge_in_hse06_ev": 0.83}, {"from_charge": "−2", "to_charge": "−1", "above_valence_edge_in_hse06_ev": 1.95, "below_conduction_edge_in_hse06_ev": 3.97}, {"from_charge": "−3", "to_charge": "−2", "above_valence_edge_in_hse06_ev": 3.86, "below_conduction_edge_in_hse06_ev": 2.06}], "u_by_charge_in_hse06_ev": {"−1": 2.68, "−2": 1.71}, "states_in_hse06": [{"charge": "+1", "unpaired_electrons": 5, "carriers": "on or beside the defect", "lowest_of_the_charges_tried_at_fermi_levels": "below 0.34 eV", "formation_energy_in_r2scan_ev": 7.92, "correction_included_in_hse06_ev": -0.01, "bonds_of_the_added_Fe": "O at 1.78, O at 1.79, O at 1.82, O at 1.97, O at 2.00 Å", "atoms_with_most_spin": [{"atom": "Fe108", "spin": 3.53}, {"atom": "O41", "spin": 0.98, "from_the_added_atom_angstrom": 2.0, "bonds": "Fe at 2.00, Hf at 2.10 Å"}, {"atom": "O44", "spin": 0.26, "from_the_added_atom_angstrom": 1.8, "bonds": "Si at 1.60, Fe at 1.78 Å"}], "other_minima": [{"uncorrected_energy_over_this_in_hse06_ev": -0.3, "unpaired_electrons": 5, "carriers": "some trapped elsewhere in the film"}, {"uncorrected_energy_over_this_in_hse06_ev": -0.3, "unpaired_electrons": 3, "carriers": "some trapped elsewhere in the film"}, {"uncorrected_energy_over_this_in_hse06_ev": -0.2, "unpaired_electrons": 5, "carriers": "some trapped elsewhere in the film"}, {"uncorrected_energy_over_this_in_hse06_ev": -0.19, "unpaired_electrons": 3, "carriers": "some trapped elsewhere in the film"}, {"uncorrected_energy_over_this_in_hse06_ev": 0.18, "unpaired_electrons": 5}, {"uncorrected_energy_over_this_in_hse06_ev": 0.3, "unpaired_electrons": 3}, {"uncorrected_energy_over_this_in_hse06_ev": 0.67, "unpaired_electrons": 1, "carriers": "some trapped elsewhere in the film"}, {"uncorrected_energy_over_this_in_hse06_ev": 1.11, "unpaired_electrons": 1}, {"uncorrected_energy_over_this_in_hse06_ev": 1.24, "unpaired_electrons": 1, "carriers": "some trapped elsewhere in the film"}], "unpaired_electrons_tried_in_either_method": [1, 3, 5], "starts": {"HSE06": 10, "r²SCAN": 17}, "largest_force_ev_per_angstrom": 0.028, "relaxed_positions_of_atoms_that_moved_over_0.15_angstrom": {"Hf2": [3.16, 7.57, 0.96], "Hf7": [4.88, 8.34, 9.37], "Hf10": [7.21, 8.59, 2.97], "O29": [1.65, 7.54, 6.99], "O35": [6.29, 6.97, 2.55], "O39": [10.76, 8.25, 11.28], "O41": [5.84, 9.54, 1.69], "O44": [6.07, 0.93, 1.48], "O50": [1.54, 0.43, 1.67], "O55": [5.83, 9.42, 7.82], "O58": [5.44, 4.69, 3.56], "O59": [1.34, 7.24, 0.32], "O60": [3.98, 11.0, 0.35], "O64": [7.64, 10.52, 11.42], "O69": [4.36, 7.92, 11.24], "O73": [3.14, 7.81, 4.8], "O74": [5.96, 4.86, 0.98], "O75": [5.4, 10.3, 10.12], "O82": [3.03, 9.19, 2.14], "O89": [3.87, 6.12, 1.99], "Si93": [0.4, 8.08, 11.01], "Si105": [3.16, 10.84, 1.77], "Fe108": [5.77, 10.78, 0.12]}}, {"charge": "0", "unpaired_electrons": 4, "carriers": "on or beside the defect", "lowest_of_the_charges_tried_at_fermi_levels": "above 0.34 eV and below 0.99 eV", "formation_energy_in_r2scan_ev": 7.51, "bonds_of_the_added_Fe": "O at 1.81, O at 1.82, O at 1.82, O at 1.96, O at 1.96 Å", "atoms_with_most_spin": [{"atom": "Fe108", "spin": 3.53}, {"atom": "O60", "spin": 0.17, "from_the_added_atom_angstrom": 2.0, "bonds": "Si at 1.64, Fe at 1.96, Hf at 2.43 Å"}, {"atom": "O44", "spin": 0.13, "from_the_added_atom_angstrom": 1.8, "bonds": "Si at 1.60, Fe at 1.82 Å"}], "unpaired_electrons_tried_in_either_method": [0, 2, 4], "starts": {"HSE06": 1, "r²SCAN": 15}, "largest_force_ev_per_angstrom": 0.031, "relaxed_positions_of_atoms_that_moved_over_0.15_angstrom": {"Hf1": [8.93, 1.3, 11.21], "Hf2": [3.4, 8.04, 1.13], "Hf3": [7.37, 10.37, 9.11], "O20": [10.52, 0.64, 10.12], "O22": [12.05, 10.21, 8.45], "O24": [9.36, 9.61, 8.99], "O35": [6.57, 6.71, 2.71], "O41": [5.42, 9.13, 1.89], "O44": [6.16, 0.49, 1.11], "O46": [11.07, 2.39, 0.36], "O53": [8.51, 1.68, 5.35], "O55": [5.87, 9.43, 7.83], "O56": [8.41, 1.93, 1.39], "O58": [5.14, 4.7, 3.55], "O60": [3.51, 10.4, 0.57], "O64": [8.23, 10.4, 11.16], "O69": [4.72, 8.29, 11.34], "O75": [5.52, 10.32, 10.23], "O79": [8.7, 3.61, 3.55], "O81": [6.72, 1.87, 3.42], "O82": [2.66, 9.22, 2.63], "O86": [6.76, 3.74, 5.32], "Si91": [7.24, 1.04, 2.15], "Si92": [7.66, 2.75, 4.44], "Si97": [10.53, 10.69, 8.68], "Fe108": [5.41, 10.03, 0.31]}}, {"charge": "−1", "unpaired_electrons": 5, "carriers": "on or beside the defect", "lowest_of_the_charges_tried_at_fermi_levels": "above 0.99 eV and below 3.67 eV", "formation_energy_in_r2scan_ev": 8.33, "correction_included_in_hse06_ev": 0.33, "bonds_of_the_added_Fe": "O at 1.83, O at 1.90, O at 1.92, O at 1.93 Å", "atoms_with_most_spin": [{"atom": "Fe108", "spin": 4.26}, {"atom": "O44", "spin": 0.17, "from_the_added_atom_angstrom": 1.8, "bonds": "Si at 1.57, Fe at 1.83 Å"}, {"atom": "O41", "spin": 0.16, "from_the_added_atom_angstrom": 1.9, "bonds": "Fe at 1.93, Hf at 2.02, Hf at 2.33 Å"}, {"atom": "O60", "spin": 0.15, "from_the_added_atom_angstrom": 1.9, "bonds": "Si at 1.64, Fe at 1.92, Hf at 2.59 Å"}], "unpaired_electrons_tried_in_either_method": [1, 3, 5], "starts": {"HSE06": 1, "r²SCAN": 18}, "largest_force_ev_per_angstrom": 0.012, "relaxed_positions_of_atoms_that_moved_over_0.15_angstrom": {"O24": [9.37, 9.63, 9.07], "O60": [3.52, 10.49, 0.51], "O64": [8.14, 10.39, 11.22], "O69": [4.5, 7.87, 11.11], "O75": [5.49, 10.24, 10.15], "Fe108": [5.43, 10.39, 0.34]}}, {"charge": "−2", "unpaired_electrons": 4, "carriers": "on or beside the defect", "lowest_of_the_charges_tried_at_fermi_levels": "above 3.67 eV and below 5.38 eV", "formation_energy_in_r2scan_ev": 11.48, "correction_included_in_hse06_ev": 0.98, "bonds_of_the_added_Fe": "O at 1.84, O at 1.91, O at 1.95 Å", "atoms_with_most_spin": [{"atom": "Fe108", "spin": 3.69}], "other_minima": [{"uncorrected_energy_over_this_in_hse06_ev": 0.08, "unpaired_electrons": 4}], "unpaired_electrons_tried_in_either_method": [0, 2, 4], "starts": {"HSE06": 2, "r²SCAN": 16}, "largest_force_ev_per_angstrom": 0.016, "relaxed_positions_of_atoms_that_moved_over_0.15_angstrom": {"Hf5": [3.92, 9.57, 4.12], "Hf7": [4.95, 8.48, 9.37], "Hf10": [6.89, 8.4, 2.95], "O18": [3.32, 3.81, 8.42], "O19": [2.96, 6.36, 8.97], "O24": [9.36, 9.65, 8.97], "O37": [2.24, 0.76, 7.85], "O41": [5.07, 8.85, 2.3], "O44": [6.26, 0.77, 1.31], "O48": [5.79, 9.21, 4.73], "O52": [8.19, 8.45, 1.45], "O55": [6.04, 9.38, 7.76], "O57": [3.25, 10.63, 5.64], "O58": [5.1, 4.61, 3.58], "O60": [3.39, 10.41, 0.44], "O64": [8.2, 10.41, 11.17], "O69": [4.57, 7.88, 11.16], "O71": [3.67, 0.36, 3.03], "O82": [2.49, 9.22, 2.51], "O89": [3.98, 6.29, 1.89], "Si104": [5.34, 5.54, 2.28], "Si105": [2.77, 10.74, 1.92], "Fe108": [5.2, 11.03, 0.05]}}, {"charge": "−3", "unpaired_electrons": 3, "carriers": "on or beside the defect", "lowest_of_the_charges_tried_at_fermi_levels": "above 5.38 eV", "formation_energy_in_r2scan_ev": 15.81, "correction_included_in_hse06_ev": 1.85, "bonds_of_the_added_Fe": "O at 1.91, O at 1.92, O at 2.16, Hf at 3.45 Å", "atoms_with_most_spin": [{"atom": "Fe108", "spin": 3.39}, {"atom": "Hf7", "spin": -0.18, "from_the_added_atom_angstrom": 3.1, "bonds": "O at 1.93, O at 2.06, O at 2.07, O at 2.10, O at 2.23, O at 2.85 Å"}, {"atom": "Hf3", "spin": -0.16, "from_the_added_atom_angstrom": 3.5, "bonds": "O at 2.03, O at 2.03, O at 2.07, O at 2.07, O at 2.16, O at 2.21, Fe at 3.45 Å"}], "other_minima": [{"uncorrected_energy_over_this_in_hse06_ev": 0.57, "unpaired_electrons": 5, "carriers": "some trapped elsewhere in the film"}], "unpaired_electrons_tried_in_either_method": [1, 3, 5], "starts": {"HSE06": 2, "r²SCAN": 19}, "largest_force_ev_per_angstrom": 0.046, "relaxed_positions_of_atoms_that_moved_over_0.15_angstrom": {"Hf1": [9.06, 1.3, 11.26], "Hf2": [3.63, 8.19, 1.06], "Hf3": [7.71, 10.35, 9.07], "Hf4": [11.59, 1.9, 5.0], "Hf6": [6.45, 8.12, 6.41], "Hf7": [4.87, 8.83, 9.4], "Hf8": [7.46, 6.56, 9.1], "Hf10": [6.93, 8.41, 3.04], "Hf13": [0.23, 3.02, 10.36], "Hf14": [2.14, 10.81, 9.36], "Hf15": [9.0, 8.42, 11.51], "Hf16": [0.23, 0.42, 0.38], "O18": [3.37, 3.73, 8.46], "O19": [2.79, 6.22, 8.87], "O20": [10.64, 0.93, 9.99], "O21": [10.5, 1.3, 3.23], "O22": [12.29, 10.39, 8.42], "O23": [5.75, 7.15, 8.23], "O24": [9.65, 9.86, 8.75], "O26": [1.23, 5.86, 5.03], "O34": [10.78, 3.4, 6.07], "O37": [2.25, 1.0, 7.88], "O40": [10.32, 0.86, 7.2], "O41": [5.13, 8.89, 2.45], "O43": [7.62, 8.37, 9.94], "O44": [6.31, 0.68, 1.08], "O46": [11.11, 2.36, 0.39], "O47": [8.81, 6.32, 10.89], "O48": [5.76, 9.23, 4.91], "O49": [7.74, 0.31, 7.29], "O50": [1.38, 0.65, 1.89], "O52": [8.22, 8.42, 1.52], "O53": [8.61, 1.87, 5.36], "O55": [6.16, 9.55, 7.95], "O58": [5.01, 4.74, 3.63], "O59": [1.82, 7.61, 0.3], "O60": [3.55, 10.41, 0.62], "O62": [11.82, 10.89, 5.19], "O63": [4.02, 2.06, 6.42], "O64": [8.57, 10.37, 11.1], "O68": [1.62, 4.33, 10.36], "O69": [4.73, 8.03, 11.15], "O70": [11.8, 2.96, 8.48], "O72": [0.9, 9.77, 11.02], "O74": [5.78, 4.64, 1.07], "O75": [4.15, 10.73, 9.78], "O76": [4.41, 4.57, 6.19], "O77": [10.45, 10.82, 1.09], "O80": [2.84, 8.8, 8.84], "O81": [6.82, 2.02, 3.42], "O82": [2.55, 9.27, 2.6], "O85": [10.07, 4.82, 1.02], "O86": [6.83, 3.9, 5.3], "O87": [0.62, 8.31, 4.65], "O89": [4.03, 6.42, 1.85], "Si90": [8.79, 1.41, 6.91], "Si91": [7.33, 1.15, 2.16], "Si92": [7.74, 2.91, 4.43], "Si97": [10.82, 10.94, 8.54], "Si102": [1.87, 7.5, 8.54], "Si104": [5.32, 5.61, 2.3], "Si106": [2.95, 4.79, 9.6], "Fe108": [5.26, 11.22, -0.41]}}]}